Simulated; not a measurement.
{"material": "amorphous SiO₂/largely crystalline HfO₂ with an oxide layer of 75% Dy and 25% Sc", "family": "dipole layers between amorphous silica and largely crystalline hafnia", "design": {"dopant": "Sc", "codopant": "Dy", "share": 75}, "added_cations_1e14_per_cm2": {"Dy": 5.44, "Sc": 1.81}, "method": "Learned potentials made this structure. NEP89 quenched the two films, and PET-MAD relaxed them, and then, with every mass set to 25 u, melted the middle of the stack at 5000 K, held it at 3200 K for 4.5 ps, cooled it to 1400 K in 9 ps and then to 100 K, and relaxed it. r²SCAN in our DFT code at 500 eV (PAW, Γ point, dipole correction) then relaxed it for up to 12 steps, towards 0.12 eV/Å. Atoms tagged 0 stayed where the potentials put them, and those tagged 2 moved as one body. The undoped stacks' and crystalline oxides' values were calculated beforehand in our DFT code, with the same PAW files. A threshold shift is the vacuum step of a blank, which is the same stack with a layer of HfO₂, less this stack's. The learned potential is poor for open 4f shells, so it melted Y in place of Dy, and only the DFT relaxation tells the two apart. There Dy is trivalent, with its 4f electrons held in the core, so their levels are left out of the gap.", "check_against_measurements": "This method missed its check: for six elements, differences between mean shifts were 0.32 V off, where 0.25 was allowed and predicting no change gives 0.44. That supports a large change's direction, and not its size. The other quantities are unchecked. Measured with Dy alone, in other stacks: about −0.25 V from a 1 nm cap, of which an unknown share reached the interface (Van Elshocht et al., Journal of Vacuum Science and Technology B 27, 209, 2009). Measured with Sc alone, in other stacks: −0.05 V for a whole film of its oxide, with fixed charge taken out (Adachi et al., ECS Transactions 11(4), 157, 2007).", "limits": "There is no silicon channel, gate metal or fixed charge, and the layer was put at the interface by hand. The potentials have no explicit long-range electrostatics. PET-MAD's energies favour large dipoles more than r²SCAN's do, so it probably exaggerates differences between layers. The slab's free faces can set its gap. The melt's height is fixed by an assumed volume for each oxide, which the added thickness mostly repeats.", "note": "This is one small glass. Its step scatters from glass to glass by 0.6 to 1.2 V, depending on the layer, so only the mean of many is a prediction. A state's shares are as our DFT code divides it among the atoms, and another division would give other shares.", "caution": "Some of these results are doubtful; see the notes after them.", "zero_of_the_shifts": "The blank only adds HfO₂ to HfO₂, which should shift nothing, yet its vacuum step lies 0.26 ± 0.05 V from that of the stack with no layer, for an unknown cause. So the zero of these shifts is unsure by about that much, and those from the blank were mostly more negative than the measured ones.", "threshold_shift_of_all_cells_V": {"mean": -0.432, "standard_error": 0.078, "cells": 127, "mean_from_the_stack_with_no_layer": -0.169}, "r2SCAN": {"vacuum_step_hafnia_less_silica_eV": -1.502, "slab_gap_eV": 4.354, "highest_filled_state_shares": {"O": 0.95, "Si": 0.0, "Hf": 0.05, "Dy": 0.0, "Sc": 0.0}, "lowest_empty_state_shares": {"O": 0.39, "Si": 0.0, "Hf": 0.6, "Dy": 0.0, "Sc": 0.0}, "threshold_shift_V": -0.09, "largest_force_left_eV_per_angstrom": 0.093, "dopants": {"Dy": {"effective_coordination_number": 5.23, "oxygen_bond_angstrom": 2.274, "share_of_its_oxygens_on_Si": 0.31, "share_of_its_oxygens_on_Hf": 0.73}, "Sc": {"effective_coordination_number": 4.61, "oxygen_bond_angstrom": 2.048, "share_of_its_oxygens_on_Si": 0.44, "share_of_its_oxygens_on_Hf": 0.56}}, "Si_O_Si_bridges": 43, "oxygens_on_one_Si": 10, "O_O_bonds": 0}, "structure_from_the_learned_potentials": {"cell_angstrom": [10.5, 10.5, 29.0], "elements": "O O O Si O Si O Si O O O Si Si O Si O Si O O Si O O O Si Si O O O Si Si O Si O Si O Si O Si O Si O O Si O Si O O O O Si O O O O O O O O O O Si O Si O Si O O O O O Si O O O O O Hf O Hf Hf Hf Hf O O O O Hf O O Hf O O Hf O O Hf O O Hf O O O Hf O O O O Hf O Hf Hf O O O Hf O Hf O Hf O Hf O O Hf O O O O O O O O O O Hf Hf O Hf O Hf O O Hf O O O O O Dy Sc O Dy O Dy O Dy O O Dy O O Dy O Sc", "tags": "00010110010111000001011011011100011010101001101101001010110000110101000111112111221121212222221222112111212122122211121211122221211211212212211211111111111111111111", "positions_angstrom": [[5.747, 2.725, 7.705], [1.735, 3.892, 5.736], [0.318, 4.396, 7.883], [6.331, 3.016, 9.199], [6.294, 5.914, 7.565], [4.601, 3.925, 11.662], [1.507, 3.958, 10.196], [0.259, 4.372, 6.256], [9.318, 0.576, 5.475], [7.69, 4.791, 11.889], [5.131, 6.697, 5.469], [1.189, 10.342, 11.651], [0.532, 5.029, 9.404], [1.242, 5.282, 18.417], [8.843, 1.992, 6.135], [10.344, 5.91, 5.852], [7.461, 5.685, 8.667], [9.013, 8.357, 6.115], [1.593, 8.544, 7.839], [6.245, 9.41, 11.382], [6.5, 4.325, 5.514], [5.544, 8.956, 9.991], [10.41, 10.251, 12.764], [5.953, 2.95, 6.116], [1.551, 8.147, 9.434], [6.457, 8.18, 12.434], [3.918, 0.04, 8.702], [9.683, 5.095, 10.28], [8.607, 5.936, 11.178], [4.237, 8.937, 9.067], [9.634, 3.344, 5.645], [9.035, 6.769, 6.317], [1.346, 0.962, 8.507], [1.63, 3.044, 11.552], [5.697, 3.433, 12.828], [6.416, 5.857, 5.936], [0.807, 9.254, 10.431], [2.049, 9.017, 6.356], [7.022, 1.759, 9.937], [10.226, 0.905, 8.538], [7.502, 6.504, 10.071], [4.352, 7.884, 7.808], [3.193, 3.701, 6.464], [1.094, 6.582, 9.444], [6.928, 4.462, 13.246], [0.735, 9.336, 5.499], [3.076, 8.266, 9.971], [4.286, 5.462, 11.89], [9.304, 1.963, 7.704], [8.179, 0.994, 10.752], [8.743, 6.346, 7.889], [9.842, 10.011, 7.811], [2.528, 9.954, 12.406], [4.4, 3.028, 5.551], [7.702, 9.97, 10.933], [3.531, 5.275, 6.946], [5.15, 3.557, 10.172], [3.291, 2.931, 11.964], [7.236, 1.981, 5.8], [2.794, 10.474, 6.464], [9.833, 9.723, 6.211], [7.792, 6.409, 5.361], [9.179, 0.666, 13.409], [8.493, 1.587, 12.25], [3.943, 6.858, 6.572], [9.612, 1.006, 10.015], [7.516, 4.09, 8.984], [9.284, 6.891, 12.256], [2.828, 7.73, 5.758], [3.059, 2.506, 7.587], [2.815, 0.906, 7.816], [8.148, 10.04, 13.948], [9.302, 5.281, 19.533], [10.193, 9.64, 15.782], [2.084, 0.01, 20.046], [3.83, 4.862, 17.888], [0.403, 5.361, 23.208], [6.986, 4.567, 18.905], [2.195, 3.602, 17.85], [0.459, 1.154, 19.445], [2.154, 8.025, 22.104], [7.402, 5.362, 23.208], [0.232, 2.508, 17.741], [9.374, 0.064, 18.897], [7.404, 6.614, 21.625], [6.318, 5.764, 14.04], [9.152, 8.025, 22.106], [6.899, 9.872, 18.77], [7.401, 3.89, 21.821], [5.65, 2.774, 22.11], [0.402, 9.14, 21.821], [9.151, 4.214, 23.636], [7.404, 0.109, 23.214], [7.4, 1.363, 21.633], [6.114, 3.925, 16.269], [0.403, 0.108, 23.215], [5.657, 9.462, 23.636], [2.153, 4.212, 23.638], [0.602, 0.863, 15.995], [3.829, 2.271, 17.832], [7.405, 9.142, 21.817], [9.06, 4.641, 16.547], [8.998, 3.742, 18.308], [3.582, 7.906, 17.393], [5.648, 1.406, 23.587], [8.517, 7.336, 15.454], [2.151, 6.654, 23.576], [0.338, 6.692, 19.498], [5.652, 6.657, 23.578], [3.901, 5.361, 23.206], [5.376, 3.67, 18.046], [3.899, 3.888, 21.818], [9.15, 9.46, 23.639], [9.154, 1.404, 23.587], [2.319, 9.068, 18.524], [9.06, 7.784, 19.783], [6.164, 9.526, 14.387], [2.15, 1.402, 23.589], [7.456, 6.43, 19.563], [5.65, 4.216, 23.632], [3.751, 1.207, 19.566], [7.104, 7.035, 17.651], [5.451, 10.446, 12.351], [2.15, 2.771, 22.113], [0.402, 6.613, 21.623], [3.903, 6.614, 21.623], [2.155, 9.459, 23.634], [5.638, 2.196, 19.805], [9.155, 6.655, 23.58], [5.817, 7.652, 19.852], [1.995, 7.797, 20.021], [0.402, 1.361, 21.631], [1.723, 4.17, 16.001], [4.216, 10.001, 18.673], [9.15, 2.773, 22.112], [5.529, 8.549, 18.0], [3.9, 1.362, 21.631], [5.655, 8.025, 22.104], [0.669, 7.848, 17.793], [3.905, 0.109, 23.214], [3.907, 9.141, 21.82], [9.204, 2.437, 19.981], [7.592, 1.025, 19.455], [0.402, 3.888, 21.821], [2.126, 1.038, 14.902], [5.562, 0.901, 14.801], [7.621, 2.172, 17.756], [2.114, 2.61, 19.824], [8.763, 8.806, 17.308], [7.461, 5.758, 15.902], [8.0, 3.887, 14.305], [9.876, 8.075, 14.002], [1.411, 0.227, 17.728], [3.698, 0.978, 13.385], [0.762, 6.516, 14.802], [0.024, 4.45, 14.6], [0.841, 3.639, 12.797], [9.551, 1.64, 14.697], [2.052, 6.424, 16.558], [6.582, 9.242, 16.337], [1.325, 1.451, 11.302], [7.189, 2.198, 15.519], [4.627, 8.262, 14.398], [5.022, 6.948, 13.028]]}, "structure_after_r2SCAN": {"cell_angstrom": [10.5, 10.5, 29.0], "elements": "O O O Si O Si O Si O O O Si Si O Si O Si O O Si O O O Si Si O O O Si Si O Si O Si O Si O Si O Si O O Si O Si O O O O Si O O O O O O O O O O Si O Si O Si O O O O O Si O O O O O Hf O Hf Hf Hf Hf O O O O Hf O O Hf O O Hf O O Hf O O Hf O O O Hf O O O O Hf O Hf Hf O O O Hf O Hf O Hf O Hf O O Hf O O O O O O O O O O Hf Hf O Hf O Hf O O Hf O O O O O Dy Sc O Dy O Dy O Dy O O Dy O O Dy O Sc", "tags": "00010110010111000001011011011100011010101001101101001010110000110101000111112111221121212222221222112111212122122211121211122221211211212212211211111111111111111111", "positions_angstrom": [[5.747, 2.725, 7.705], [1.735, 3.892, 5.736], [0.318, 4.396, 7.883], [6.344, 2.995, 9.184], [6.294, 5.914, 7.565], [4.518, 3.719, 11.595], [1.468, 3.74, 10.14], [0.259, 4.372, 6.256], [9.318, 0.576, 5.475], [7.659, 4.628, 11.765], [5.131, 6.697, 5.469], [1.052, 10.049, 11.642], [0.569, 4.926, 9.41], [1.208, 4.558, 18.227], [8.843, 1.992, 6.135], [10.344, 5.91, 5.852], [7.461, 5.685, 8.667], [9.013, 8.357, 6.115], [1.593, 8.544, 7.839], [6.228, 9.32, 11.312], [6.5, 4.325, 5.514], [5.579, 8.876, 9.9], [10.211, 10.017, 12.663], [5.953, 2.95, 6.116], [1.562, 8.041, 9.401], [6.429, 8.084, 12.372], [3.918, 0.04, 8.702], [9.712, 5.043, 10.258], [8.59, 5.818, 11.146], [4.23, 8.937, 9.045], [9.634, 3.344, 5.645], [9.035, 6.769, 6.317], [1.346, 0.962, 8.507], [1.604, 2.76, 11.45], [5.657, 3.21, 12.693], [6.416, 5.857, 5.936], [0.688, 9.049, 10.37], [2.049, 9.017, 6.356], [7.033, 1.719, 9.884], [10.226, 0.905, 8.538], [7.497, 6.471, 10.081], [4.352, 7.884, 7.808], [3.193, 3.701, 6.464], [1.214, 6.447, 9.427], [6.875, 4.237, 13.091], [0.735, 9.336, 5.499], [3.069, 8.275, 9.96], [4.147, 5.239, 11.847], [9.304, 1.963, 7.704], [8.164, 0.944, 10.716], [8.743, 6.346, 7.889], [9.842, 10.011, 7.811], [2.286, 9.525, 12.486], [4.4, 3.028, 5.551], [7.681, 9.922, 10.909], [3.531, 5.275, 6.946], [5.103, 3.47, 10.104], [3.248, 2.693, 11.876], [7.236, 1.981, 5.8], [2.794, 10.474, 6.464], [9.833, 9.723, 6.211], [7.792, 6.409, 5.361], [9.088, 0.502, 13.334], [8.472, 1.522, 12.212], [3.943, 6.858, 6.572], [9.619, 0.975, 10.016], [7.516, 4.09, 8.984], [9.238, 6.748, 12.243], [2.828, 7.73, 5.758], [3.059, 2.506, 7.587], [2.815, 0.906, 7.816], [7.84, 10.214, 13.988], [9.236, 4.573, 19.306], [10.004, 9.193, 15.574], [2.027, -0.749, 19.811], [3.753, 4.176, 17.664], [0.337, 4.561, 22.944], [6.908, 3.856, 18.713], [2.143, 2.886, 17.64], [0.402, 0.409, 19.22], [2.088, 7.226, 21.839], [7.336, 4.562, 22.944], [0.157, 1.822, 17.544], [9.306, -0.616, 18.609], [7.337, 5.814, 21.36], [6.265, 5.527, 13.9], [9.086, 7.225, 21.842], [6.871, 9.151, 18.516], [7.334, 3.09, 21.556], [5.583, 1.974, 21.846], [0.335, 8.341, 21.556], [9.085, 3.414, 23.371], [7.338, -0.69, 22.95], [7.334, 0.564, 21.368], [6.029, 3.439, 16.052], [0.336, -0.691, 22.95], [5.591, 8.663, 23.372], [2.086, 3.412, 23.374], [0.491, 0.371, 15.881], [3.791, 1.59, 17.603], [7.339, 8.343, 21.553], [8.984, 3.987, 16.397], [8.899, 3.043, 18.102], [3.575, 7.193, 17.157], [5.581, 0.606, 23.322], [8.713, 6.699, 15.341], [2.084, 5.854, 23.312], [0.282, 5.983, 19.231], [5.586, 5.857, 23.314], [3.835, 4.562, 22.942], [5.318, 2.996, 17.789], [3.833, 3.089, 21.554], [9.084, 8.661, 23.374], [9.088, 0.604, 23.322], [2.269, 8.35, 18.282], [9.002, 7.074, 19.516], [5.992, 9.247, 14.286], [2.084, 0.602, 23.325], [7.401, 5.722, 19.313], [5.584, 3.416, 23.368], [3.691, 0.478, 19.304], [7.058, 6.372, 17.412], [5.314, 10.306, 12.205], [2.084, 1.972, 21.849], [0.336, 5.814, 21.359], [3.836, 5.814, 21.359], [2.089, 8.66, 23.369], [5.585, 1.444, 19.568], [9.088, 5.855, 23.316], [5.75, 6.921, 19.602], [1.949, 7.046, 19.757], [0.336, 0.562, 21.367], [1.656, 3.489, 15.822], [4.168, 9.289, 18.424], [9.084, 1.974, 21.848], [5.478, 7.846, 17.763], [3.833, 0.563, 21.367], [5.589, 7.226, 21.84], [0.657, 7.149, 17.533], [3.838, -0.691, 22.95], [3.841, 8.342, 21.556], [9.117, 1.69, 19.731], [7.494, 0.337, 19.184], [0.336, 3.089, 21.557], [2.019, 0.636, 14.836], [5.294, 0.542, 14.771], [7.49, 1.513, 17.472], [2.04, 1.849, 19.578], [8.682, 8.179, 17.13], [7.466, 5.23, 15.699], [7.922, 3.612, 14.141], [10.143, 7.544, 14.013], [1.377, -0.459, 17.504], [3.509, 0.637, 13.268], [0.872, 5.895, 14.647], [-0.069, 3.878, 14.514], [0.735, 3.273, 12.658], [9.598, 1.425, 14.609], [2.113, 5.681, 16.402], [6.516, 8.55, 16.075], [1.413, 1.126, 11.287], [7.119, 1.754, 15.221], [4.427, 8.031, 14.138], [4.988, 6.74, 12.848]]}, "notes_on_the_results": {"known_limit": "Where our DFT code holds a lanthanide's 4f shell in the core, it uses pslibrary's PAW files with an added f projector. That projector was set by agreement with VASP, so a repeat in VASP isn't wholly independent. "}, "run_times": ["melt and quench of 2 cells with the learned potential PET-MAD, 64 runs (164 atoms): 2,870 to 5,125 s each on 4 vCPUs (AMD EPYC).", "r²SCAN relaxation in our DFT code, 128 runs (164 atoms): 122 to 1,159 s each on 16 vCPUs (AMD EPYC, Intel Xeon).", "HSE06 single point in our DFT code, 4 runs (164 atoms): 461 to 818 s each on 16 vCPUs (AMD EPYC, Intel Xeon)."]}